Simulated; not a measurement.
{"formula": "V6SnSb", "space_group": "Amm2", "property": "magnetic ground state among collinear orders", "method": {"name": "r²SCAN", "program": "dft", "known_error": "On metals of V to Ni other than oxides and halides in our tests, it told rightly whether a magnet has a net moment or is an antiferromagnet in 82 of 96, made strong magnets' net moments 14% too large on average, and gave moments to 13 of 22 that have no magnetic order. Its competing phases and elements may have used any of our builds. Put on one zero, their energies agreed within 0.13 meV per atom in nine of ten, but about one magnetic run in fifty ended in another state."}, "notes": ["The moments are spins alone, and a site's is that within a sphere whose radius is about 0.4 of its atom's shortest bond.", "A label such as V1 counts that element's sites, in the structure's order.", "The values with spin–orbit coupling rest on a further run, with no atom moved and the spins started along c. All the others leave it out.", "Moments that are too large can reverse the polarisation's sign, as they do in iron.", "In our tests r²SCAN made most magnetic metals' net moments too large, a few by over half. A weak moment can be several times too large, and even a large one may not be real."], "caution": "Some of these results are doubtful; see the notes after them.", "values": {"magnetic_order": "ferrimagnetic", "kind_of_order_is_decided_in_this_method": true, "net_moment_μB_per_formula_unit": 0.26, "magnetisation_T": 0.024, "site_moments_μB": {"V1": -1.27, "V2": -1.24, "V3": 0.66, "V4": 0.66}, "spin_polarisation_at_fermi_level_percent": -19, "with_spin_orbit": {"sizes_of_spin_moments_μB": {"V": {"from": 0.66, "to": 1.27}}, "net_spin_moment_μB_per_formula_unit": 0.25}, "without_it_on_the_same_k_points": {"sizes_of_spin_moments_μB": {"V": {"from": 0.66, "to": 1.27}}, "net_spin_moment_μB_per_formula_unit": 0.25}, "list_of_orders": [{"order": "the ground state's order (spins opposed in all of the V1–V3 pairs at 2.57 Å and all of the V2–V4 pairs at 3.05 Å)", "energy_meV_per_magnetic_atom": -19.0}, {"order": "spins opposed in all of the V1–V3 pairs at 2.57 Å and none of the V2–V4 pairs at 3.05 Å (0.3 to 0.6 μB on V)", "energy_meV_per_magnetic_atom": -4.2}, {"order": "no moments", "energy_meV_per_magnetic_atom": 0}]}, "structure": {"cell": {"a": 4.558, "b": 5.526, "c": 9.859}, "sites": [["V", "2a", 0, 0, 0], ["V", "2b", 0.5, 0, 0.3239], ["V", "4d", 0, 0.2178, 0.2345], ["V", "4e", 0.5, 0.2187, 0.0898], ["Sn", "2a", 0, 0, 0.4955], ["Sb", "2b", 0.5, 0, 0.8293]], "relaxed_in": "r²SCAN", "starting_structure": "a calculated one from the Alexandria database"}, "ground_state": {"method": "r²SCAN", "program": "dft", "energy_above_hull_meV_per_atom": 74}, "notes_on_the_results": {"notes": ["By their coarse meshes of k-points, the list's energies can be several meV off.", "The polarisation is averaged over about 0.1 eV, and is negative since it favours the minority spin.", "Another structure of this formula, one from OQMD in space group Pm-3, lies 58 meV per atom below the crystal.", "Spins are parallel out to 2.42 Å, and opposed in all of the V2–V4 pairs at 2.61 Å and in all of the V1–V3 pairs at 2.61 Å.", "This is the lowest state found from 38 collinear starts. The list's distances and energies, per V, are from rougher runs with fewer k-points, on the structure relaxed from parallel spins. With the two compared states relaxed and with the full k-points, this state lies 24 meV per V below the state without moments."]}}